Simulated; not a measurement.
{"formula": "RbKGa3", "space_group": "I4/mmm", "property": "electric field gradients and quadrupole couplings", "method": {"name": "r²SCAN", "program": "dft", "known_error": "In our tests on 74 crystals, 83 quadrupole couplings of various elements lay typically 10% from the measured ones, and within 25% four times in five, though small ones can be far off."}, "notes": ["The gradients are for atoms at rest. Vzz is the tensor's principal value of largest size. A coupling is the size of eQVzz/h, for the isotope's tabulated quadrupole moment Q (Stone, IAEA, INDC(NDS)-0833, 2021). A site's number counts its element's sites in the structure's order."], "caution": "The crystal's structure or ground state is in some doubt; see the notes after the results.", "structure": {"cell": {"a": 6.142, "c": 15.095}, "sites": [["Rb", "4d", 0, 0.5, 0.25], ["K", "4e", 0, 0, 0.3926], ["Ga", "4e", 0, 0, 0.1344], ["Ga", "8i", 0.294, 0, 0]], "relaxed_in": "r²SCAN", "starting_structure": "a calculated one from the Open Quantum Materials Database"}, "values": {"sites": {"Rb": {"Vzz_1e21_V_per_m2": -0.45, "asymmetry": 0.0, "isotope": "87Rb", "quadrupole_coupling_size_MHz": 1.44, "highest_NQR_line_MHz": 0.721}, "K": {"Vzz_1e21_V_per_m2": 1.3, "asymmetry": 0.0, "isotope": "39K", "quadrupole_coupling_size_MHz": 1.89, "highest_NQR_line_MHz": 0.947}, "Ga1": {"Vzz_1e21_V_per_m2": -7.62, "asymmetry": 0.0, "Vzz_axis": "along c", "isotope": "69Ga", "quadrupole_coupling_size_MHz": 31.5, "highest_NQR_line_MHz": 15.8}, "Ga2": {"Vzz_1e21_V_per_m2": -2.93, "asymmetry": 0.06, "Vzz_axis": "at right angles to c (towards a neighbouring Ga)", "isotope": "69Ga", "quadrupole_coupling_size_MHz": 12.1, "highest_NQR_line_MHz": 6.06}}}, "ground_state": {"method": "r²SCAN", "program": "dft", "energy_above_hull_meV_per_atom": 6, "magnetic_order": "none"}, "notes_on_the_results": {"notes": ["By Löwdin's projections, Ga1's p orbital along the axis of Vzz holds 0.99 electrons, and the two across it 0.69 each on average; Ga2's p orbital along the axis of Vzz holds 0.78 electrons, and the two across it 0.77 each on average. These counts move charge from anions to cations, so they compare only between sites with like neighbours, and to about 0.03 electron. In our tests such counts followed large changes of a gradient, but not always those of about 10%.", "The remaining notes are on the crystal's structure and ground state.", "In r²SCAN, a gap as narrow as this crystal's is often half the real one, or less."]}, "run_times": {"this_property": ["r²SCAN single point with electric field gradients (10 atoms, 147 k-points): 12 s on 4 vCPUs (Intel Xeon).", "r²SCAN single point (10 atoms, 147 k-points): 16 s on 4 vCPUs (Intel Xeon).", "Together these used 1.9 vCPU-minutes."]}}